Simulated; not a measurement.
{"material": "amorphous SiO₂/largely crystalline HfO₂ with an oxide layer of 50% Ag and 50% Ba", "family": "dipole layers between amorphous silica and largely crystalline hafnia", "design": {"dopant": "Ag", "codopant": "Ba", "share": 50}, "added_cations_1e14_per_cm2": {"Ag": 3.63, "Ba": 3.63}, "method": "Learned potentials made this structure. NEP89 quenched the two films, and PET-MAD relaxed them, and then, with every mass set to 25 u, melted the middle of the stack at 5000 K, held it at 3200 K for 4.5 ps, cooled it to 1400 K in 9 ps and then to 100 K, and relaxed it. r²SCAN at 500 eV (PAW, Γ point, dipole correction) then relaxed it for up to 12 steps, towards 0.12 eV/Å. Atoms tagged 0 stayed where the potentials put them, and those tagged 2 moved as one body. The undoped stacks' and crystalline oxides' values were calculated beforehand in the DFT code, with the same PAW files. A threshold shift is the vacuum step of a blank, which is the same stack with a layer of HfO₂, less this stack's.", "check_against_measurements": "This method missed its check: for six elements, differences between mean shifts were 0.32 V off, where 0.25 was allowed and predicting no change gives 0.44. That supports a large change's direction, and not its size. The other quantities are unchecked. No measured shift was compared for Ag. No measured shift was compared for Ba.", "limits": "There is no silicon channel, gate metal or fixed charge, and the layer was put at the interface by hand. The potentials have no explicit long-range electrostatics. PET-MAD's energies favour large dipoles more than r²SCAN's do, so it probably exaggerates differences between layers. The slab's free faces can set its gap. The melt's height is fixed by an assumed volume for each oxide, which the added thickness mostly repeats.", "note": "This is one small glass. Its step scatters from glass to glass by 0.6 to 1.2 V, depending on the layer, so only the mean of many is a prediction. A state's shares are as the DFT code divides it among the atoms, and another division would give other shares.", "zero_of_the_shifts": "The blank only adds HfO₂ to HfO₂, which should shift nothing, yet its vacuum step lies 0.26 ± 0.05 V from that of the stack with no layer, for an unknown cause. So the zero of these shifts is unsure by about that much, and those from the blank were mostly more negative than the measured ones.", "threshold_shift_of_all_cells_V": {"mean": -1.157, "standard_error": 0.089, "cells": 121, "mean_from_the_stack_with_no_layer": -0.899}, "r2SCAN": {"vacuum_step_hafnia_less_silica_eV": 0.631, "slab_gap_eV": 2.245, "highest_filled_state_shares": {"O": 0.96, "Si": 0.0, "Hf": 0.04, "Ag": 0.0, "Ba": 0.0}, "lowest_empty_state_shares": {"O": 0.46, "Si": 0.07, "Hf": 0.0, "Ag": 0.44, "Ba": 0.02}, "threshold_shift_V": -2.258, "largest_force_left_eV_per_angstrom": 0.819, "dopants": {"Ag": {"effective_coordination_number": 4.2, "oxygen_bond_angstrom": 2.438, "share_of_its_oxygens_on_Si": 0.88, "share_of_its_oxygens_on_Hf": 0.24}, "Ba": {"effective_coordination_number": 5.38, "oxygen_bond_angstrom": 2.694, "share_of_its_oxygens_on_Si": 0.5, "share_of_its_oxygens_on_Hf": 0.68}}, "Si_O_Si_bridges": 41, "oxygens_on_one_Si": 15, "O_O_bonds": 0}, "structure_from_the_learned_potentials": {"cell_angstrom": [10.5, 10.5, 29.0], "elements": "O O O Si O Si Si Si O O O O O O Si O Si Si O O O O O O Si O Si O O Si Si Si O Si O O O Si Si O O O O O O O O Si O O O Si O Si O O O O O O Si O Si O Si O Si O Si O Si O O O O O O O Hf O O O O O O Hf Hf Hf O Hf O Hf O O Hf O O O O O O O O O O Hf O O Hf O O O O Hf O Hf Hf O O O O Hf O Hf O O Hf O O O Hf Hf O O Hf Hf Hf Hf O Hf Hf O O Hf O Ag O Ba Ba Ba O Ba Ag Ag O O Ag O", "tags": "10100011111111100111100011000101010111110011101110101110000000100111000011211211212212221111122212121121122211221111222221211221111121222221222111111111111111", "positions_angstrom": [[5.241, 8.299, 11.278], [4.009, 0.845, 5.698], [10.444, 2.04, 14.331], [4.506, 9.771, 5.813], [3.148, 3.468, 6.165], [2.521, 4.906, 6.762], [3.715, 5.159, 9.732], [8.815, 2.903, 9.382], [6.775, 10.36, 11.794], [9.064, 7.991, 12.733], [9.171, 0.017, 12.229], [7.862, 9.563, 14.519], [2.49, 5.836, 10.532], [2.17, 6.03, 15.62], [7.185, 5.926, 16.65], [4.399, 2.02, 8.058], [7.486, 9.611, 6.004], [4.066, 2.035, 9.664], [7.249, 4.726, 15.562], [2.693, 1.346, 10.262], [9.677, 5.757, 11.489], [7.993, 0.663, 5.863], [10.472, 0.589, 6.248], [8.596, 8.468, 5.59], [5.311, 10.1, 11.122], [7.523, 7.047, 10.724], [9.773, 7.464, 6.146], [3.448, 8.718, 5.102], [9.188, 4.302, 8.275], [2.861, 1.071, 11.914], [3.411, 1.947, 6.761], [9.038, 7.235, 11.32], [0.634, 7.739, 5.256], [0.703, 6.032, 16.25], [2.069, 1.305, 7.419], [3.863, 10.215, 11.973], [10.488, 9.795, 14.232], [8.169, 0.176, 10.964], [9.064, 9.459, 13.477], [8.158, 1.667, 10.412], [2.666, 6.396, 6.054], [0.243, 10.16, 8.643], [8.542, 9.581, 9.773], [3.956, 3.6, 10.096], [3.351, 2.379, 12.719], [9.349, 5.873, 6.073], [5.679, 9.985, 9.551], [0.824, 0.7, 13.991], [10.172, 7.85, 10.268], [8.902, 1.745, 8.141], [5.165, 1.421, 10.678], [9.834, 4.478, 6.787], [5.107, 5.735, 10.448], [9.079, 4.253, 11.401], [7.837, 4.032, 10.35], [1.863, 9.152, 6.942], [10.144, 7.732, 7.723], [6.03, 9.548, 5.231], [9.42, 3.087, 5.982], [0.948, 4.583, 6.936], [9.185, 1.55, 6.541], [3.348, 5.159, 8.119], [5.928, 7.136, 10.361], [7.209, 9.273, 7.567], [2.166, 7.961, 5.828], [8.712, 3.89, 12.909], [9.842, 8.865, 9.022], [1.398, 0.615, 12.455], [1.078, 0.036, 7.303], [4.611, 9.432, 7.411], [5.838, 8.989, 8.365], [5.655, 7.423, 8.754], [6.203, 5.563, 17.956], [6.608, 7.291, 15.996], [1.685, 4.219, 23.846], [10.117, 3.307, 10.512], [8.618, 6.019, 17.426], [4.124, 0.71, 23.896], [8.978, 3.323, 14.844], [6.103, 0.751, 16.622], [1.72, 2.472, 21.889], [8.553, 2.959, 16.957], [1.684, 0.719, 23.842], [6.936, 7.713, 23.847], [0.776, 0.771, 20.21], [5.561, 4.213, 22.373], [0.313, 4.216, 22.37], [8.23, 5.962, 23.47], [0.499, 4.28, 20.149], [4.869, 0.668, 18.419], [6.017, 2.548, 18.408], [1.923, 5.979, 19.77], [5.252, 9.1, 17.503], [4.126, 4.212, 23.897], [5.561, 0.711, 22.374], [9.374, 0.715, 23.898], [3.413, 2.148, 18.527], [1.722, 9.464, 21.888], [10.398, 4.646, 15.841], [9.377, 4.214, 23.896], [2.049, 0.668, 15.023], [8.351, 9.233, 17.572], [9.693, 2.467, 22.08], [0.708, 5.869, 17.978], [8.456, 7.348, 19.671], [8.228, 9.462, 23.472], [9.698, 9.467, 22.083], [4.444, 2.462, 22.083], [4.452, 7.867, 18.909], [2.986, 4.228, 19.883], [6.971, 5.964, 21.887], [9.696, 5.964, 22.077], [3.596, 6.115, 18.331], [6.499, 2.774, 16.425], [5.776, 7.451, 20.202], [9.763, 4.228, 18.133], [8.226, 2.464, 23.473], [4.446, 9.461, 22.08], [6.972, 9.458, 21.889], [6.936, 4.216, 23.843], [1.686, 7.713, 23.84], [6.941, 9.334, 16.301], [1.722, 5.961, 21.884], [9.661, 7.832, 18.204], [0.47, 7.641, 20.126], [4.446, 5.962, 22.08], [0.31, 0.717, 22.373], [0.619, 9.242, 18.093], [3.291, 9.817, 18.767], [5.668, 4.454, 20.278], [1.614, 9.397, 19.789], [1.724, 2.59, 19.694], [9.378, 7.712, 23.893], [5.661, 0.524, 20.132], [0.313, 7.713, 22.368], [5.564, 7.711, 22.373], [2.977, 5.961, 23.469], [2.976, 2.463, 23.471], [4.126, 7.711, 23.897], [4.625, 4.086, 18.653], [2.978, 9.46, 23.471], [6.97, 2.462, 21.89], [6.933, 0.712, 23.843], [7.25, 5.843, 19.842], [10.445, 7.436, 16.151], [4.384, 6.142, 15.994], [4.72, 3.741, 16.471], [2.306, 3.065, 15.751], [8.091, 1.488, 19.735], [2.086, 8.936, 16.043], [8.404, 4.2, 19.534], [6.051, 3.072, 12.355], [2.888, 7.901, 11.341], [1.716, 3.646, 11.554], [0.678, 2.803, 18.017], [7.289, 2.316, 14.607], [0.564, 5.652, 9.318], [2.918, 7.742, 20.168]]}, "structure_after_r2SCAN": {"cell_angstrom": [10.5, 10.5, 29.0], "elements": "O O O Si O Si Si Si O O O O O O Si O Si Si O O O O O O Si O Si O O Si Si Si O Si O O O Si Si O O O O O O O O Si O O O Si O Si O O O O O O Si O Si O Si O Si O Si O Si O O O O O O O Hf O O O O O O Hf Hf Hf O Hf O Hf O O Hf O O O O O O O O O O Hf O O Hf O O O O Hf O Hf Hf O O O O Hf O Hf O O Hf O O O Hf Hf O O Hf Hf Hf Hf O Hf Hf O O Hf O Ag O Ba Ba Ba O Ba Ag Ag O O Ag O", "tags": "10100011111111100111100011000101010111110011101110101110000000100111000011211211212212221111122212121121122211221111222221211221111121222221222111111111111111", "positions_angstrom": [[5.684, 8.013, 11.323], [4.009, 0.845, 5.698], [10.933, 1.133, 14.207], [4.506, 9.771, 5.813], [3.148, 3.468, 6.165], [2.521, 4.906, 6.762], [3.723, 5.121, 9.731], [8.984, 2.816, 9.395], [7.0, 10.286, 11.785], [8.903, 7.634, 12.508], [9.421, -0.354, 12.253], [8.189, 9.005, 14.523], [2.647, 5.99, 10.546], [2.684, 5.067, 15.44], [7.717, 4.912, 16.501], [4.399, 2.02, 8.058], [7.486, 9.611, 6.004], [4.188, 2.017, 9.696], [7.739, 3.742, 15.381], [2.95, 1.05, 10.243], [9.881, 5.525, 11.474], [7.993, 0.663, 5.863], [10.472, 0.589, 6.248], [8.596, 8.468, 5.59], [5.629, 9.674, 11.203], [7.732, 6.656, 10.351], [9.773, 7.464, 6.146], [3.448, 8.718, 5.102], [9.188, 4.302, 8.275], [3.073, 0.681, 11.841], [3.411, 1.947, 6.761], [9.151, 6.925, 11.116], [0.634, 7.739, 5.256], [1.236, 5.024, 16.114], [2.069, 1.305, 7.419], [4.254, 9.996, 11.992], [10.814, 8.931, 13.962], [8.449, -0.001, 11.014], [9.278, 8.957, 13.38], [8.6, 1.482, 10.502], [2.666, 6.396, 6.054], [0.243, 10.16, 8.643], [8.607, 9.4, 9.784], [3.626, 3.542, 10.082], [3.232, 1.923, 12.84], [9.349, 5.873, 6.073], [5.628, 9.911, 9.616], [1.24, -0.22, 13.797], [10.306, 7.681, 10.196], [8.902, 1.745, 8.141], [5.42, 1.646, 10.614], [9.834, 4.478, 6.787], [5.245, 5.518, 10.28], [9.434, 3.977, 11.428], [8.077, 3.8, 10.5], [1.863, 9.152, 6.942], [10.144, 7.732, 7.723], [6.03, 9.548, 5.231], [9.42, 3.087, 5.982], [0.948, 4.583, 6.936], [9.185, 1.55, 6.541], [3.348, 5.159, 8.119], [6.122, 6.88, 10.224], [7.209, 9.273, 7.567], [2.166, 7.961, 5.828], [9.334, 3.398, 12.901], [9.939, 8.784, 9.026], [1.754, -0.214, 12.22], [1.078, 0.036, 7.303], [4.611, 9.432, 7.411], [5.838, 8.989, 8.365], [5.655, 7.423, 8.754], [6.707, 4.541, 17.778], [7.196, 6.294, 15.827], [2.191, 3.09, 23.684], [10.412, 3.208, 10.314], [9.154, 4.958, 17.272], [4.63, -0.419, 23.734], [9.492, 2.422, 14.726], [6.556, -0.296, 16.461], [2.226, 1.344, 21.727], [9.06, 1.966, 16.758], [2.19, -0.41, 23.68], [7.443, 6.585, 23.685], [1.291, -0.339, 20.047], [6.068, 3.085, 22.211], [0.819, 3.087, 22.208], [8.736, 4.834, 23.308], [1.004, 3.172, 19.965], [5.359, -0.417, 18.264], [6.541, 1.476, 18.232], [2.45, 4.87, 19.623], [5.785, 8.037, 17.397], [4.633, 3.083, 23.735], [6.067, -0.417, 22.212], [9.88, -0.414, 23.736], [3.914, 1.062, 18.344], [2.228, 8.335, 21.726], [10.952, 3.637, 15.706], [9.883, 3.085, 23.734], [2.511, -0.374, 14.751], [8.858, 8.196, 17.508], [10.199, 1.338, 21.918], [1.251, 4.805, 17.822], [8.957, 6.248, 19.547], [8.734, 8.333, 23.31], [10.204, 8.338, 21.921], [4.951, 1.333, 21.921], [4.955, 6.757, 18.754], [3.492, 3.11, 19.719], [7.478, 4.836, 21.725], [10.202, 4.836, 21.915], [4.113, 5.0, 18.171], [7.018, 1.696, 16.259], [6.27, 6.333, 20.039], [10.299, 3.172, 18.002], [8.733, 1.335, 23.311], [4.952, 8.332, 21.918], [7.479, 8.33, 21.728], [7.442, 3.087, 23.681], [2.192, 6.584, 23.678], [7.459, 8.307, 16.227], [2.228, 4.832, 21.722], [10.162, 6.764, 18.097], [0.979, 6.534, 19.953], [4.953, 4.833, 21.918], [0.816, -0.411, 22.211], [1.116, 8.182, 17.958], [3.785, 8.728, 18.593], [6.17, 3.344, 20.1], [2.128, 8.294, 19.645], [2.22, 1.478, 19.525], [9.884, 6.584, 23.731], [6.158, -0.571, 19.965], [0.819, 6.584, 22.206], [6.071, 6.583, 22.211], [3.483, 4.832, 23.307], [3.482, 1.335, 23.31], [4.632, 6.582, 23.735], [5.124, 2.998, 18.494], [3.484, 8.332, 23.309], [7.476, 1.334, 21.728], [7.439, -0.416, 23.681], [7.75, 4.743, 19.691], [10.959, 6.418, 16.026], [4.892, 5.044, 15.814], [5.253, 2.668, 16.264], [2.789, 2.043, 15.605], [8.598, 0.392, 19.603], [2.546, 7.958, 15.923], [8.903, 3.108, 19.36], [6.543, 2.647, 12.524], [2.788, 8.037, 11.343], [1.867, 3.398, 11.763], [1.167, 1.696, 17.848], [7.83, 1.409, 14.388], [0.772, 5.45, 9.351], [3.432, 6.637, 20.008]]}, "run_times": ["melt and quench of 2 cells with the learned potential PET-MAD, 64 runs (158 atoms): 1,926 to 5,491 s each on 4 vCPUs (AMD EPYC, Intel Xeon).", "r²SCAN relaxation, 122 runs (158 atoms): 113 to 1,238 s each on 16 vCPUs (AMD EPYC, Intel Xeon).", "HSE06 single point, 3 runs (158 atoms): 436 to 869 s each on 16 vCPUs (AMD EPYC, Intel Xeon)."]}